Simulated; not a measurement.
{"formula": "In3V2F9", "space_group": "R-3c", "property": "altermagnetism and spin splitting", "method": {"name": "r²SCAN+U (U = 1 eV on V)", "program": "dft", "known_error": "Its classing of a given order agreed with a second analysis for all 137 antiferromagnets in our tests, and r²SCAN overstated the largest splitting by 40% in the one metal that we set against photoemission (Yang et al., arXiv:2405.12575)."}, "notes": ["These values belong to the calculated collinear order, which may well not be the real one, and another order would have others.", "The remaining notes are on the crystal's structure and ground state.", "In our tests on five chlorides and bromides, the gap in r²SCAN with a U was up to 1.5 eV too narrow. We have tested no fluoride, whose gap may be several eV too narrow.", "r²SCAN+U can choose the wrong magnetic order, or give one to a crystal that really has none."], "caution": "Some of these results are doubtful; see the notes after them.", "structure": {"cell": {"a": 10.607, "c": 14.456}, "sites": [["In", "18e", 0.3792, 0, 0.25], ["V", "12c", 0, 0, 0.1514], ["F", "18e", 0.864, 0, 0.25], ["F", "36f", 0.0137, 0.1623, 0.0876]], "relaxed_in": "r²SCAN+U (U = 1 eV on V)", "starting_structure": "a calculated one from the Alexandria database"}, "values": {"is_altermagnet": true, "largest_spin_moment_within_a_sphere_μB": 1.5, "wave_type": "g", "mean_splitting_in_the_top_1_eV_of_filled_states_eV": 0.005, "mean_splitting_in_the_bottom_1_eV_of_empty_states_eV": 0.0, "largest_splitting_in_those_filled_states_eV": 0.038, "is_clearly_below_other_sorts_of_order": false, "best_other_order_less_best_altermagnet_meV_per_magnetic_atom": 0.0}, "ground_state": {"method": "r²SCAN+U", "program": "dft", "energy_above_hull_meV_per_atom": 103, "magnetic_order": "antiferromagnetic"}, "notes_on_the_results": {"notes": ["In the calculated order, spins are opposed in all of the V–V pairs at 2.85 Å. The real crystal's pattern can be another.", "It is an altermagnet, of g-wave type. No translation or inversion takes one spin's atoms to the other's, but a twofold rotation does. So the two spins' bands are split, with a sign that changes across four surfaces through Γ. Of the orders that were searched, the best that isn't an altermagnet lies within 0.5 meV per V of it, which is too close to rank. That compares the best order of each sort on the structure and k-points of the search's rougher runs, and so leaves out what each gains by relaxing. An order that alternates from cell to cell is no altermagnet. For each of the 3 distinct ways to double the cell, the one that is most like this order was also run, with no atom moved from this order's own relaxed structure. The lowest of those, which alternates across the (012) planes, lies within 0.5 meV per V of it, which is too close to rank. The energy that is given for the best other order counts the lowest of the doubled cells too.", "The splittings leave out spin–orbit coupling, and are between each band and the same band of the other spin at its k-point. A mean splitting is over a mesh of 251 k-points that is skewed to keep off the planes where symmetry allows no splitting. The largest splitting found in the top 1 eV of the filled states is 0.038 eV, between −0.83 and −0.79 eV from the valence top, at a point near k = (0.17, 0.52, 0.21). Bands are paired in order of energy, which understates a splitting where they cross. Here k is in the reciprocal axes of the conventional cell."]}, "run_times": {"this_property": ["r²SCAN+U single point with band energies (28 atoms, 108 k-points, bands at 125 k-points, spin-polarised): 75 s on 16 vCPUs (AMD EPYC).", "r²SCAN+U single point, 4 runs (spin-polarised): from 17 s (28 atoms, 4×4×4 k-mesh) to 51 s (56 atoms, 32 k-points) on 16 vCPUs (AMD EPYC), summing to 2.1 min.", "Together these used 53 vCPU-minutes."]}}